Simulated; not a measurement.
{"defect": "a vacancy of O", "place": "0.0 Å into the amorphous SiO₂ from interface 4, the lower (001) face of Si under SiO₂", "stack": "Al₂O₃/SiO₂ on Si(001)", "series": ["the O vacancy in a stack of Al₂O₃/SiO₂ on Si(001), by its depth at interface 4, the lower (001) face of Si under SiO₂"], "model": "The clean cell has 283 atoms and is 10.9 × 10.9 Å in the plane. It repeats 16 Å of Si, 5 Å of amorphous SiO₂, 10 Å of amorphous Al₂O₃ and 5 Å of amorphous SiO₂, with no vacuum. The cell is a periodic stack of 16 Å of Si(001), at its own r²SCAN lattice in the plane, and 10 Å of amorphous Al₂O₃, of about 3.2 g/cm³, with 5 Å of amorphous SiO₂ between them on each side. The channel's two faces have 24 Si–O and 4 Si–H bonds, and 2 Si–Si between their own atoms. The film has just enough oxygen to close every shell. The learned potentials NEP89 and PET-MAD melted the film and cooled it over about 160 ps, with restraints that kept the faces' chosen bonds, the layers and a small dipole, and kept it from crystallising. It was chosen from several such quenches for a clean gap and a weak field in the channel, in r²SCAN. r²SCAN made and undid 12 defects in it, to let it settle, and relaxed its atoms and its period. A real interface has many local structures, and this is only one model.", "method": "Plane-wave PAW DFT in our DFT code, with waves that fade out about a cutoff of 510 eV and end at 561, the one k-point (¼, ¼, ¼) and 0.01 eV of Gaussian smearing. The meta-GGA r²SCAN and the screened hybrid HSE06 each relaxed all the atoms, at a fixed lattice. The learned potential PET-MAD, which knows no charge, relaxed 48 starts near this site and proposed 14 forms. Rough neutral single points, and then the relaxed states' orbitals, suggested which charges could be stable with the Fermi level between about -1.6 and 2.7 eV on HSE06's scale below. No charge past ±4 was tried, nor past ±2 in a cell that differs from the clean one only by an O atom or an added H. r²SCAN relaxed the likeliest forms, and some that were built by rule, with the charge +2, +1 or 0. In each charge that it held, it also relaxed any new form among the lowest two that another learned potential found from those forms and 32 or more distortions. That search had two rounds, whose starts and forms are counted together, repeats included. The second had more and other distortions, and handed up to twice as many forms to r²SCAN. HSE06 relaxed the lowest of them and further starts, with the charge 0. Each charge's lowest state was then solved again, in every functional, with a free spin and a search for lower electronic states. A charge counts only if it stays at the defect. Its periodic images are removed by this study's own solution of Komsa and Pasquarello's model, with a Gaussian charge and a fitted dipole between layers of calculated permittivity, lined up at the far atoms. As a check, HSE06 relaxed each state again in a cell of twice the area, without that search. A layer's band edges are calculated apart, in the same functional on a k-mesh, and lined up by the potential at its inner atoms. They are the bulk material's, and lack a thin layer's confinement, though a monolayer's are those of the lone sheet. A crystal's have r²SCAN's shift from spin–orbit coupling, which nothing else has, and a glass's lie in the tails of its bands. No energy has vibrations or temperature.", "known_errors": "Against 10 measured levels of dangling bonds at Si and SiC under SiO₂, HSE06 was 0.58 eV off on average (28% of the gap). That failed our check, as it did no better between like cases than predicting no change. On Si its +1/0 levels were on average 0.31 eV too low (28%), and its 0/−1 levels 0.13 eV too high (12%). On SiC those of a C adatom over a second-layer C, which may not be the measured centre, were 2.01 eV too high (62%). Against 46 measured levels of main-group defects in bulk crystals, placed in the middle of such stacks' channels, HSE06 gave a value for 43, and was 0.13 eV off on average (7% of the gap). That missed our marks, but beat predicting no change between like cases. Against 24 measured levels of transition metals placed likewise, HSE06 was 0.18 eV off on average (13% of the gap). That passed our check. Against 9 measured levels in insulators, which are less surely assigned, HSE06 gave a value for 7, and was 0.54 eV off on average (8% of the insulator's calculated gap), mostly too low. That missed our marks, but beat predicting no change between like cases. Against 36 measured valence offsets at insulators, HSE06 was 0.73 eV off on average (36% of their size), mostly too low. That missed our marks, but beat predicting no change between like cases. HSE06's isotropic hyperfine couplings were a median of 22% from 9 measured ones. That missed our marks, but beat predicting no change between like cases. This stack's HSE06 barrier for holes from Si into amorphous SiO₂, as a mean over its interfaces, is 0.74 eV (17%) under the median of 4 laboratories' measurements. This stack's HSE06 barrier for electrons from the valence edge of Si into amorphous SiO₂, as a mean over its interfaces, is 0.49 eV (12%) under the median of 2 laboratories' measurements. A 4×4 k-mesh moved r²SCAN's formation energies of seven defects by up to 0.03 eV (about 1%) in a stack on Si that is 12 Å wide, and a Si vacancy's by 0.18 eV (about 5%) in one of 11 Å. The search for forms had one round unless the method says two, and it can miss a lower one, above all in a glass. After one round, a harder search put some charge over 0.1 eV lower in r²SCAN in 18 of 70 random defects, by 0.55 eV on average (19% of those formation energies) and up to 1.3. After two, a third round did so in 8 of 50 others, by 0.47 eV on average (23% of those formation energies) and up to 1.0. A state with fewer than two unpaired electrons had our DFT code's light search for lower electronic states, and its standard one lowered none of 180 such states. In 139 defects, VASP's r²SCAN levels on the same structures differed by 0.02 eV on average (0.8% of the first layer's HSE06 gap).", "notes": ["Other charges were tried only in r²SCAN, which gave none that HSE06 took up. This cell can't show a shallow level.", "The defect may have further levels in its own layer's wider gap, since a charge whose orbital lies in the bands of Si can't be kept on it here."], "conventions": "Edges, levels and orbitals count from each functional's own valence edge of Si, where that layer comes nearest to the defect. A formation energy has the Fermi level there, and exchanges atoms with O₂ molecules. Atoms keep their numbers in the clean stack. The near atoms' places count from the defect's centre, with z across the layers. Each is at its periodic image nearest that, so a bond may cross the cell's edge. An IAO charge is an atom's charge in our DFT code's intrinsic atomic orbitals.", "the_site_in_the_clean_stack_in_HSE06": {"atoms": [{"atom": "O108", "bonds_angstrom": ["Si 1.633", "Si 1.636"], "bond_angles_degrees": [145.8], "iao_charge": -0.9}], "distances_between_its_neighbours_angstrom": [3.12]}, "band_edges_eV": {"HSE06": {"Si": {"valence": 0.0, "conduction": 1.13}, "amorphous Al₂O₃": {"valence": -3.17, "conduction": 2.27}, "amorphous SiO₂": {"valence": -3.66, "conduction": 3.82}}, "HISS": {"Si": {"valence": 0.0, "conduction": 1.41}, "amorphous Al₂O₃": {"valence": -3.65, "conduction": 2.86}, "amorphous SiO₂": {"valence": -4.16, "conduction": 4.39}}, "TASK": {"Si": {"valence": 0.0, "conduction": 1.0}, "amorphous Al₂O₃": {"valence": -2.86, "conduction": 3.26}, "amorphous SiO₂": {"valence": -3.42, "conduction": 5.08}}, "r²SCAN": {"Si": {"valence": 0.0, "conduction": 0.76}, "amorphous Al₂O₃": {"valence": -2.57, "conduction": 1.8}, "amorphous SiO₂": {"valence": -3.06, "conduction": 3.3}}, "G₀W₀ from HSE06, in the bulk crystal, on HSE06's scale, with no like correction to the defect's levels": {"known_error": "G₀W₀'s edges aren't shown to be better than the hybrids'. It has no vertex terms or vibrations, its gap of Si is 1.41 eV, or 26% over the 1.12 measured at room temperature, and a start from r²SCAN made seven crystals' gaps 6 to 15% narrower.", "Si": {"valence": -0.55, "conduction": 0.86}}}, "lowest held charges as the Fermi level rises through the gap of Si": {"HSE06": ["0"], "HISS": ["0"], "TASK": ["0"], "r²SCAN": ["0"]}, "charge_states": [{"charge": "0", "formation_energy_eV": {"HSE06": 4.51, "HISS": 4.88, "r²SCAN": 4.68}, "in_HSE06": {"net_spin_moment_mu_B": 0, "atoms": [{"atom": "Si3", "bonds_angstrom": {"O113": 1.675, "Si11": 2.393, "Si12": 2.399, "Si6": 2.476}, "bond_angles_degrees": [101.4, 105.3, 106.4, 110.5, 113.6, 118.5], "iao_charge": 0.55, "iao_charge_in_the_clean_stack": 1.07}, {"atom": "Si6", "bonds_angstrom": {"O116": 1.638, "Si16": 2.353, "Si9": 2.356, "Si3": 2.476}, "bond_angles_degrees": [103.4, 106.7, 107.6, 107.6, 114.3, 117.5], "iao_charge": 0.57, "iao_charge_in_the_clean_stack": 1.08}], "distances_across_the_defect_angstrom": {"Si3–Si6": 2.48}, "new_bonds_angstrom": {"Si3–Si6": 2.48}, "largest_move_of_a_host_atom_angstrom": {"within 5 Å": 0.57, "beyond": 0.18}, "included_correction_for_periodic_images_eV": 0.0, "near_atoms_angstrom": {"Si6": [-0.82, -0.87, 0.59], "Si3": [0.87, 0.93, 0.42], "O113": [1.16, 1.43, -1.15], "O116": [-1.4, -1.5, -0.81], "Si16": [-2.61, 0.16, 1.71], "Si12": [2.68, 0.01, 1.69], "Si9": [0.19, -2.63, 1.79], "Si11": [0.04, 2.75, 1.73], "Si124": [0.77, 2.64, -2.15], "O135": [-0.81, 2.51, -2.54], "Si24": [-1.31, 1.47, 3.19], "Si17": [1.45, -1.28, 3.24], "Si230": [-2.63, -2.33, -1.48], "O110": [-2.65, 2.87, -0.1], "Si7": [-3.73, 1.69, 0.19], "Si2": [3.65, -1.86, 0.63], "Si1": [2.04, -3.64, 0.71]}}, "change of HSE06's formation energy in a cell of twice the area, eV": 0.0, "higher_forms_without_the_electronic_search": {"HSE06": [{"eV_higher": 0.16, "net_spin_moment_mu_B": 0, "new_bonds_angstrom": {"Si3–Si6": 2.53, "Si6–Si230": 2.45, "Si7–O116": 1.61, "Si16–O116": 1.64}, "broken_bonds_angstrom": {"Si6–O116": 3.06, "Si7–Si16": 3.15, "O116–Si230": 3.49}}], "r²SCAN": [{"eV_higher": 0.11, "net_spin_moment_mu_B": 0, "new_bonds_angstrom": {"Si3–Si6": 2.54, "Si6–Si230": 2.45, "Si7–O116": 1.61, "Si16–O116": 1.64}, "broken_bonds_angstrom": {"Si6–O116": 3.06, "Si7–Si16": 3.16, "O116–Si230": 3.48}}]}}], "to_add_to_HSE06's_formation_energies_eV": {"with O from amorphous SiO₂ that is in equilibrium with the element Si": -4.29}, "charges_tried_and_not_held": {"r²SCAN": {"+2": "a hole lay in the stack's own filled states, wholly or in part", "+1": "a hole lay in the stack's own filled states, wholly or in part"}}, "agreement_of_the_functionals": {"formation_energies_of_one_sign": "1 of 1"}, "run_times": ["r²SCAN relaxation in our DFT code (283 atoms): 108 s on 16 vCPUs (AMD EPYC).", "search of the defect's forms with the learned potential PET-MAD, 2 runs (282 atoms): 298 to 438 s each on 16 vCPUs (Intel Xeon).", "r²SCAN single point with a search for lower states in our DFT code (283 atoms): 109 s on 16 vCPUs (AMD EPYC).", "r²SCAN rough single points on the proposed forms in our DFT code, 2 runs (282 atoms): 117 to 142 s each on 16 vCPUs (AMD EPYC 9755).", "r²SCAN relaxation in our DFT code, 11 runs (282 atoms): 12 to 24 s each on one H100.", "relaxations with a learned potential, and not DFT, 2 runs (282 atoms): 8 to 13 s each on one shared H100.", "r²SCAN single point with a search for lower states in our DFT code (282 atoms): 12 s on one H100.", "HSE06 relaxation in our DFT code (283 atoms): 501 s on 16 vCPUs (AMD EPYC).", "HSE06 single point with a search for lower states in our DFT code, 2 runs (282 to 283 atoms): 39 to 43 s each on one H100.", "HSE06 relaxation in our DFT code, 3 runs (282 to 565 atoms): 17 to 51 s each on one H100.", "HISS single point with a search for lower states in our DFT code (282 atoms): 53 s on one H100.", "HISS single point with a search for lower states in our DFT code (283 atoms): 63 s on one H200.", "TASK single point with a search for lower states in our DFT code (282 atoms): 12 s on one H100.", "TASK single point with a search for lower states in our DFT code (283 atoms): 126 s on 16 vCPUs (AMD EPYC).", "HSE06 relaxation in our DFT code (566 atoms): 55 s on one H200."]}